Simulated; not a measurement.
{"formula": "Sc3N2", "space_group": "R-3m", "property": "optical response and colour of a metal", "method": {"name": "r²SCAN", "program": "dft", "known_error": "In our tests on 21 metals, its reflectance near 633 nm missed the measured one by 4 percentage points in the median, but by 19 to 28 in copper, TiN and AuAl₂, and in an earlier test by 38 in VN."}, "notes": ["The spectrum is that of independent particles, without local fields or spin–orbit coupling. The free electrons' damping isn't calculated, but taken as 0.1 eV. The transitions between bands are smeared by 0.1 eV, and their lifetimes, which would smooth peaks and dips, are left out.", "A reflectance is a flat surface's at normal incidence, and the colour is that of its mirror reflection in daylight. They and ε are means over polarisations. The film is free-standing and has that mean ε, and the sunlight is AM1.5G. The sphere is far smaller than the wavelength, and a value for a range is a mean over photon energy. The dip is the lowest clear local minimum from 390 to 750 nm, and its place is only rough.", "These are the figures of the magnetic order that is given, and can change much with that order. The plasma energy and colour can be far off if the moments are false.", "The lowest plasmon is taken as the first energy at which ε₁ rises through zero with an ε₂ under 2, or under 5 if that zero is sharp. The strongest peak of energy loss can lie far higher. Over 8 eV ε₁ often grazes zero, so the plasmon can be many eV wide, and another zero could have counted. Its energy hasn't been tested against measurement."], "caution": "The crystal's structure or ground state is in some doubt; see the notes after the results.", "structure": {"cell": {"a": 3.208, "c": 23.96}, "sites": [["Sc", "3a", 0, 0, 0], ["Sc", "6c", 0, 0, 0.2292], ["N", "6c", 0, 0, 0.3891]], "relaxed_in": "r²SCAN", "starting_structure": "a calculated one, made by putting other elements into a structure from the Materials Project or the Crystallography Open Database and relaxing it with the learned potential PET-OMat"}, "values": {"unscreened_plasma_energy_of_free_electrons_eV": 2.83, "least_unscreened_plasma_energy_over_polarisations_eV": 2.04, "polarisation_of_plasmon_and_onset": "across c", "lowest_plasmon_eV": 13.46, "interband_onset_eV": 0.42, "reflectance_percent": {"450 nm": 20, "550 nm": 31, "633 nm": 39, "650 nm": 40}, "permittivity_at_633_nm": {"ε1": 0.17, "ε2": 8.0}, "dip_in_reflectance": {"wavelength_nm": 450, "reflectance_percent": 20}, "interband_ε2": {"0.5 eV": 5.3, "0.75 eV": 34, "1 eV": 22, "1.25 eV": 11, "1.5 eV": 10, "2 eV": 7.4, "3 eV": 4.6, "5 eV": 7.0}, "colour_CIELAB": {"L*": 62, "a*": 4, "b*": 16, "C*": 17}, "sunlight_absorbed_by_an_opaque_piece_percent": 59, "daylight_through_a_10_nm_film_percent": 55, "width_of_hyperbolic_range_eV": 0.02, "absorption_of_a_small_sphere_in_water_um2_per_um3": {"400 to 700 nm": 22, "700 to 1350 nm": 11}, "mean_interband_ε2_from_800_to_2500_nm": 19}, "ground_state": {"method": "r²SCAN", "program": "dft", "energy_above_hull_meV_per_atom": 24, "magnetic_order": "antiferromagnetic"}, "notes_on_the_results": {"notes": ["The free electrons' plasma energy is 2.83 eV (3.2 across c and 2.0 along c). The plasmon is given for light polarised across c, where the crystal conducts best. That polarisation's ε₁ first rises through zero at 0.50 eV, but with an ε₂ of 13 that is too damped to count as a plasmon. The lowest zero that is sharp, or has little loss, is the plasmon at 13.46 eV.", "Up to 8 eV, the mean ε₂ of the transitions between bands has local peaks of 34 at 0.8 eV, 7.2 at 5.2 eV and 6.7 at 6.3 eV. For light polarised across c, the ε₂ of the transitions between bands first reaches 1 at 0.42 eV. A clear window, in which it stays under 1 just above the plasmon, is looked for only where the plasmon lies under 5 eV.", "At 633 nm, by axis, ε is −0.96 + 5.7i across c and 2.4 + 12i along c. Depending on the polarisation, it reflects 37% across c and 43% along c, a contrast of 5 points by the unrounded values.", "Between 0.5 and 5 eV, a small sphere of it in water absorbs with its most prominent peak at 2.04 eV, where its cross-section for each volume is 26 μm² per μm³ and ε is −0.45 + 5.0i for the polarisation that absorbs most. By 5 eV that cross-section has risen further, to 35. The sphere's plasmon needs ε₁ near −3.5 and a small ε₂.", "From 1.23 eV to 2.10 eV, ε₁ is negative for one polarisation and positive for another, and that is the widest of several such stretches. But to count as hyperbolic it has to be larger in size than ε₂ in both, and no such range is 0.05 eV wide. Within that stretch it comes nearest at 1.52 eV, where ε is −4.3 + 10i across c and 7.4 + 10i along c.", "The remaining notes are on the crystal's structure and ground state.", "Another structure of this formula, one from Alexandria in space group P-3m1, lies 11 meV per atom below the crystal.", "Only some starts reach its moments, and DFT often gives such a metal moments that the real one lacks, so this one's may not be real."]}, "run_times": {"this_property": ["r²SCAN single point with independent-particle optics (5 atoms, 1,350 k-points, 38 empty bands, spin-polarised): 20 min on 4 vCPUs (AMD EPYC)."]}}